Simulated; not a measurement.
{"material": "ZrPdSb", "space_group": "Pnma (62)", "method": "Plane-wave PAW DFT in our DFT code, on a perfect, fully ordered crystal, which may really be disordered, or stable only at another pressure or temperature. The main method, r²SCAN, relaxed it at 0 K within its space group, and searched its primitive cell for a lower electronic or magnetic state. Its Fermi surface is in r²SCAN, PBEsol, LAK (the meta-GGA of Lebeda, Aschebrock and Kümmel), HSE06 and r²SCAN with spin–orbit coupling, all from that structure and any moments, with no further search. Spin–orbit coupling is left out unless it's named. The interpolated bands were cut into sheets at a row of energies, for a thermal mean at 295 K, and Chambers's formula was summed over the electrons' semiclassical orbits on them, without magnetic breakdown. Except in any section on phonons, the scattering isn't calculated. Every state is assumed to have either the same mean free path λ or the same relaxation time, whose size then cancels from the weak-field Hall coefficient. In PBEsol, LAK and r²SCAN with spin–orbit coupling the sheets are the program's coarser ones, since the run with the usual ones failed. The Hall tensors for assumed scattering in PBEsol, LAK and r²SCAN with spin–orbit coupling, at 295 K, and any bands' parts of them, come instead from further runs, in which our own code summed the weak-field limit of Chambers's formula over the sheets' triangles, with no orbits. Those sheets were cut at the usual accuracy, though in r²SCAN with spin–orbit coupling without the program's optional refinement.", "definitions": "The Hall tensor R is that of E = (R B) × J, and is negative for electrons. Its mean is a third of its trace. The Hall density is 1/|eR|, from that mean, and counts the carriers only for a single round pocket. ρλ is the resistivity times an equal path, and its mean is that of the mean conductivity. The Hall mobility is the size of the mean R over the mean resistivity, so in an anisotropic metal it mixes directions. It's left out where the anisotropy is extreme, or puts it above the mobility for every choice of axes. The ballistic conductance is per area of the named plane. x lies along a, y in the plane of a and b, and z at right angles to both.", "tests": "Our tests, as shares of a Hall tensor's largest component (or of 0.5e-10 m³/C, if that is more), for assumed scattering: in the main method, finer meshes and sheets moved about 4,000 metals' tensors at 0 K by a median 0.3%, about one in 100 by over 10%, and the worst by 56%. Our own sum over the triangles stands in for the orbits where the usual sheets failed, where ρλ differs over tenfold between directions, or where the tensors at 0 and 295 K lie very far apart. In PBEsol, VASP with BoltzTraP2 repeated 131 cells of up to 8 atoms within a median 2.5% for equal paths and 5% for equal times, though a tenth were over about 20% off, and the worst 73%. The finer settings moved the mean transverse magnetoresistance at 100 T nm by a median 0.3% of itself and up to 20%, where it's over 0.001%. HSE06's k-mesh is twice as coarse as the others', and neither it nor the phonons' meshes were tested.", "lab_check": "Our Hall coefficients missed their lab check, which was fixed beforehand for equal paths. In 15 nonmagnetic compounds at room temperature, two of them silicides and none an aluminide, the main method's differed from the measured ones by a median 59%, with one sign wrong, and 5 of 14 elements' signs were wrong too. For equal times the compounds' differed by 57%, with no sign wrong. With the phonons' own scattering they differed by 39%, with no sign wrong, in the 14 that gave a value. Most of the measurements are of films or were read off figures, and three doubtful ones were left out. Other studies of three of our worst misses, which we looked for only afterwards, differ from those used by up to tenfold and lie nearer to ours, so these figures may overstate our errors up to twofold.", "series": ["Crystals in Pnma with 4 Pd, 4 Zr and 4 X in the primitive cell: Hall coefficients"], "doubts": ["Some of these results are doubtful; see the notes after them."], "with_the_phonons'_scattering": "Its phonons weren't calculated, so its stability is unchecked too.", "Hall_coefficient_at_295_K_for_assumed_scattering_1e-10_m3_C": {"r²SCAN": {"equal_mean_free_paths": {"field along a": 11.5, "field along b": 5.14, "field along c": 6.7, "mean": 7.76}, "equal_relaxation_times": {"field along a": 11.1, "field along b": 3.19, "field along c": 8.06, "mean": 7.46}}, "PBEsol": {"equal_mean_free_paths": {"field along a": 11.5, "field along b": 3.43, "field along c": 3.96, "mean": 6.28}, "equal_relaxation_times": {"field along a": 11.1, "field along b": 1.62, "field along c": 5.36, "mean": 6.04}}, "LAK": {"equal_mean_free_paths": {"field along a": 11.1, "field along b": 6.18, "field along c": 6.83, "mean": 8.04}, "equal_relaxation_times": {"field along a": 10.7, "field along b": 4.22, "field along c": 8.23, "mean": 7.72}}, "HSE06": {"equal_mean_free_paths": {"field along a": 12.8, "field along b": 7.3, "field along c": 8.08, "mean": 9.38}, "equal_relaxation_times": {"field along a": 13.5, "field along b": 5.44, "field along c": 10.5, "mean": 9.8}}, "r²SCAN with spin–orbit coupling": {"equal_mean_free_paths": {"field along a": 11.4, "field along b": 5.22, "field along c": 6.15, "mean": 7.59}, "equal_relaxation_times": {"field along a": 10.7, "field along b": 3.08, "field along c": 6.65, "mean": 6.82}}}, "its_mean_for_equal_paths": {"sign": "All 5 methods with a value have it positive, though they share that assumption.", "range_across_methods_1e-10_m3_C": 3.1, "as_percent_of_their_mean_size": 40.0}, "from_that_mean": {"r²SCAN": {"sign": "as of holes", "Hall_density_1e22_per_cm3": 0.804, "Hall_density_per_atom": 0.159, "Hall_mobility_for_each_nm_of_path_cm2_V_s": 2.8}, "PBEsol": {"sign": "as of holes", "Hall_density_1e22_per_cm3": 0.994, "Hall_density_per_atom": 0.196, "Hall_mobility_for_each_nm_of_path_cm2_V_s": 2.27}, "LAK": {"sign": "as of holes", "Hall_density_1e22_per_cm3": 0.776, "Hall_density_per_atom": 0.153, "Hall_mobility_for_each_nm_of_path_cm2_V_s": 2.93}, "HSE06": {"sign": "as of holes", "Hall_density_1e22_per_cm3": 0.666, "Hall_density_per_atom": 0.131, "Hall_mobility_for_each_nm_of_path_cm2_V_s": 3.32}, "r²SCAN with spin–orbit coupling": {"sign": "as of holes", "Hall_density_1e22_per_cm3": 0.822, "Hall_density_per_atom": 0.162, "Hall_mobility_for_each_nm_of_path_cm2_V_s": 2.7}}, "by_band_in_r²SCAN_for_equal_paths": {"about": "The bands near the Fermi level, upwards in energy, but for those with next to no part. Two that a screw axis sticks together on a face of the zone count as one.", "bands": [{"percent_of_the_conductivity": 52.3, "part_of_the_mean_Hall_coefficient_1e-10_m3_C": 13.9}, {"percent_of_the_conductivity": 47.7, "part_of_the_mean_Hall_coefficient_1e-10_m3_C": -6.16}]}, "magnetoresistance": {"about": "The rise of the resistivity in a field, in % and to no finer than 0.001, for equal paths. It depends only on the field times the path. A mean is over fields and currents along x, y and z. These values have no lab check.", "transverse_mean": {"r²SCAN": {"100 T nm": 3.4, "1000 T nm": 67.0}, "PBEsol": {"100 T nm": 3.4, "1000 T nm": 65.0}, "LAK": {"100 T nm": 3.2, "1000 T nm": 68.0}, "HSE06": {"100 T nm": 3.1, "1000 T nm": 69.0}, "r²SCAN with spin–orbit coupling": {"100 T nm": 4.4, "1000 T nm": 85.0}}, "longitudinal_mean": {"r²SCAN": {"100 T nm": 1.7, "1000 T nm": 32.0}, "PBEsol": {"100 T nm": 1.8, "1000 T nm": 31.0}, "LAK": {"100 T nm": 1.6, "1000 T nm": 33.0}, "HSE06": {"100 T nm": 1.7, "1000 T nm": 34.0}, "r²SCAN with spin–orbit coupling": {"100 T nm": 1.6, "1000 T nm": 26.0}}, "in_r²SCAN_at_100_T_nm": {"field along x": {"current along x": 1.1, "current along y": 3.6, "current along z": 2.4}, "field along y": {"current along x": 2.0, "current along y": 2.6, "current along z": 3.9}, "field along z": {"current along x": 2.6, "current along y": 5.7, "current along z": 1.6}}}, "Fermi_surface": {"r²SCAN": {"rho_lambda_1e-16_ohm_m2": {"along a": 21.1, "along b": 38.3, "along c": 28.9, "mean": 27.8}, "mean_speed_1e5_m_s": 3.56, "ballistic_conductance_1e15_S_m2": {"(001)": 0.255, "(100)": 0.308, "(010)": 0.226, "(110)": 0.25, "(101)": 0.31, "(011)": 0.233, "(111)": 0.254}}, "PBEsol": {"rho_lambda_1e-16_ohm_m2": {"along a": 20.7, "along b": 40.1, "along c": 28.4, "mean": 27.7}, "mean_speed_1e5_m_s": 3.21, "ballistic_conductance_1e15_S_m2": {"(001)": 0.258, "(100)": 0.311, "(010)": 0.221, "(110)": 0.249, "(101)": 0.314, "(011)": 0.23, "(111)": 0.253}}, "LAK": {"rho_lambda_1e-16_ohm_m2": {"along a": 21.0, "along b": 36.6, "along c": 29.3, "mean": 27.5}, "mean_speed_1e5_m_s": 3.65, "ballistic_conductance_1e15_S_m2": {"(001)": 0.254, "(100)": 0.311, "(010)": 0.232, "(110)": 0.255, "(101)": 0.311, "(011)": 0.239, "(111)": 0.259}}, "HSE06": {"rho_lambda_1e-16_ohm_m2": {"along a": 21.7, "along b": 37.2, "along c": 30.1, "mean": 28.3}, "mean_speed_1e5_m_s": 4.38, "ballistic_conductance_1e15_S_m2": {"(001)": 0.247, "(100)": 0.301, "(010)": 0.228, "(110)": 0.248, "(101)": 0.301, "(011)": 0.233, "(111)": 0.253}}, "r²SCAN with spin–orbit coupling": {"rho_lambda_1e-16_ohm_m2": {"along a": 21.5, "along b": 39.0, "along c": 29.1, "mean": 28.1}, "mean_speed_1e5_m_s": 3.48, "ballistic_conductance_1e15_S_m2": {"(001)": 0.252, "(100)": 0.303, "(010)": 0.222, "(110)": 0.247, "(101)": 0.306, "(011)": 0.229, "(111)": 0.251}}}, "at_0_K": {"Hall_coefficient_1e-10_m3_C": {"r²SCAN": {"equal_mean_free_paths": {"field along a": 12.1, "field along b": 7.65, "field along c": 9.4, "mean": 9.73}, "equal_relaxation_times": {"field along a": 11.8, "field along b": 6.25, "field along c": 11.0, "mean": 9.66}}}, "largest_change_of_a_component_with_finer_meshes_and_sheets_in_r²SCAN": {"equal_mean_free_paths": {"1e-10_m3_C": 0.067, "percent_of_the_largest_component": 0.5}, "equal_relaxation_times": {"1e-10_m3_C": 0.074, "percent_of_the_largest_component": 0.6}}}, "copper_calculated_likewise": {"Hall_coefficient_at_295_K_1e-10_m3_C": {"with_the_phonons'_scattering": {"r²SCAN": -0.399, "PBEsol": -0.389, "RPBE": -0.477}, "equal_mean_free_paths": {"r²SCAN": -0.357, "PBEsol": -0.358, "LAK": -0.35, "HSE06": -0.375}, "equal_relaxation_times": {"r²SCAN": -0.452, "PBEsol": -0.453, "LAK": -0.444, "HSE06": -0.472}}, "transverse_magnetoresistance_at_100_T_nm_percent": {"r²SCAN": 0.027, "PBEsol": 0.027, "LAK": 0.027, "HSE06": 0.028}}, "structure_in_r²SCAN": {"conventional_cell": {"lengths_A": [6.8444, 4.3327, 7.9781], "angles_deg": [90.0, 90.0, 90.0]}, "primitive_vectors_A": [[6.8444, 0.0, 0.0], [0.0, 4.3327, 0.0], [0.0, 0.0, 7.9781]], "fractional_sites": [["Zr", 0.0168, 0.25, 0.196], ["Zr", 0.4832, 0.75, 0.696], ["Zr", 0.9832, 0.75, 0.804], ["Zr", 0.5168, 0.25, 0.304], ["Pd", 0.1648, 0.25, 0.5745], ["Pd", 0.3352, 0.75, 0.0745], ["Pd", 0.8352, 0.75, 0.4255], ["Pd", 0.6648, 0.25, 0.9255], ["Sb", 0.2673, 0.25, 0.8946], ["Sb", 0.2327, 0.75, 0.3946], ["Sb", 0.7327, 0.75, 0.1054], ["Sb", 0.7673, 0.25, 0.6054]]}, "notes_on_the_results": {"doubts": ["In HSE06 the program warned of a possible lower state, with a gap or unpaired spins, though true metals can get that warning too. None was searched for."]}, "run_times": ["r²SCAN relaxation of the crystal, with a search for lower electronic states, in our DFT code (12 atoms): 345 s on 32 vCPUs (AMD EPYC 9755).", "r²SCAN Fermi sheets at 295 K, with their orbits in a magnetic field, in our DFT code (12 atoms): 412 s on 16 vCPUs (Intel Xeon).", "r²SCAN Fermi sheets at 0 K, with their orbits in a magnetic field, in our DFT code, 2 runs (12 atoms): 35 to 129 s each on 16 vCPUs (AMD EPYC, Intel Xeon).", "PBEsol Fermi sheets at 295 K, with their orbits in a magnetic field, in our DFT code, in which at least one calculation stopped for want of memory: 235 s on 16 vCPUs (Intel Xeon).", "PBEsol Fermi sheets at 295 K, with their orbits in a magnetic field, in our DFT code (12 atoms): 76 s on 16 vCPUs (Intel Xeon).", "LAK Fermi sheets at 295 K, with their orbits in a magnetic field, in our DFT code, in which at least one calculation stopped for want of memory: 107 s on 16 vCPUs (AMD EPYC).", "LAK Fermi sheets at 295 K, with their orbits in a magnetic field, in our DFT code (12 atoms): 51 s on 16 vCPUs (AMD EPYC).", "HSE06 Fermi sheets at 295 K, with their orbits in a magnetic field, in our DFT code (12 atoms): 214 s on 16 vCPUs (AMD EPYC).", "r²SCAN with spin–orbit coupling Fermi sheets at 295 K, with their orbits in a magnetic field, in our DFT code, in which at least one calculation stopped for want of memory: 445 s on 16 vCPUs (Intel Xeon).", "r²SCAN with spin–orbit coupling Fermi sheets at 295 K, with their orbits in a magnetic field, in our DFT code (12 atoms): 80 s on 16 vCPUs (AMD EPYC).", "PBEsol Fermi sheets at 295 K, for the sum over their triangles, in our DFT code, 2 runs (12 atoms): 45 to 337 s each on 16 vCPUs (AMD EPYC, Intel Xeon).", "LAK Fermi sheets at 295 K, for the sum over their triangles, in our DFT code, 2 runs (12 atoms): 46 to 373 s each on 16 vCPUs (AMD EPYC).", "r²SCAN with spin–orbit coupling Fermi sheets at 295 K, for the sum over their triangles, in our DFT code (12 atoms): 160 s on 16 vCPUs (AMD EPYC)."]}